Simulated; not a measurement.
{"formula": "YAuAl", "space_group": "Pnma", "property": "phonon spectrum", "method": {"name": "harmonic phonons by finite displacements in r²SCAN", "program": "The DFT code for the forces and phonopy 4.13 for the interpolation, with our own scripts for the force constants and sums", "known_error": "In our tests on crystals that r²SCAN makes metals without moments, the entropy at 298 K was typically 2% from the measured one and at worst 13% too low (13 crystals), the highest optical frequency at Γ, without any longitudinal shift, typically 4% and at worst 14% (14), and the zone's boundary wasn't tested."}, "notes": ["The force constants are from frozen waves at 9 distinct wavevectors, on a superlattice that is at least 16 Å across.", "The electrons are smeared by 0.15 eV, which weakens any anomaly that comes from the Fermi surface.", "The sums over the modes are given whether or not the crystal survives to each temperature, and leave out anharmonicity, thermal expansion and the electrons' part.", "The k-points can move a metal's low modes far: in our tests a denser mesh raised one by half in one metal, and made a large imaginary one real in another.", "An instability that the Fermi surface causes between the calculated wavevectors could be missed, as could a weak one to a uniform strain.", "The Debye temperature is that of a Debye spectrum with the same mean frequency, and can lie far from the usual one, which rests on the sound waves.", "The dispersion's lines are in the reciprocal axes of the conventional cell, and run from Γ up to the wave that doubles the primitive cell. A point with * is interpolated, which is least sure for the lowest branches, and can make a real mode imaginary.", "Wavevectors q are in the reciprocal axes of the conventional cell.", "The values leave out spin–orbit coupling."], "caution": "The crystal's structure or ground state is in some doubt; see the notes after the results.", "structure": {"cell": {"a": 7.2, "b": 4.458, "c": 7.755}, "sites": [["Y", "4c", 0.0071, 0.25, 0.2005], ["Au", "4c", 0.2884, 0.25, 0.9078], ["Al", "4c", 0.1769, 0.25, 0.5798]], "relaxed_in": "r²SCAN", "starting_structure": "a calculated one from the Materials Project"}, "values": {"has_imaginary_modes": false, "highest_frequency_cm-1": 304, "optical_frequencies_at_gamma_cm-1": [61, 72, 73, 75, 79, 85, 89, 95, 97, 105, 108, 117, 121, 123, 124, 127, 128, 129, 132, 147, 153, 206, 208, 211, 225, 275, 277, 284, 285, 287, 292, 292, 303], "frequencies_at_zone_boundary_cm-1": {"q = (0, 0, 1/2)": [47, 47, 57, 57, 79, 79, 81, 81, 82, 82, 88, 88, 102, 102, 113, 113, 117, 117, 133, 133, 135, 135, 148, 148, 207, 207, 220, 220, 280, 280, 286, 286, 288, 288, 295, 295], "q = (1/2, 0, 0)": [48, 48, 50, 50, 72, 72, 74, 74, 83, 83, 99, 99, 110, 110, 125, 125, 128, 128, 130, 130, 131, 131, 143, 143, 203, 203, 223, 223, 276, 276, 286, 286, 290, 290, 298, 298], "q = (1/2, 0, 1/2)": [60, 60, 65, 65, 65, 65, 74, 74, 82, 82, 89, 89, 102, 102, 116, 116, 129, 129, 136, 136, 140, 140, 145, 145, 200, 200, 221, 221, 282, 282, 283, 283, 290, 290, 294, 294], "q = (0, 1/2, 1/2)": [61, 61, 72, 72, 78, 78, 80, 80, 91, 91, 97, 97, 105, 105, 106, 106, 116, 116, 127, 127, 128, 128, 154, 154, 195, 195, 215, 215, 284, 284, 291, 291, 292, 292, 300, 300], "q = (0, 1/2, 0)": [63, 63, 67, 67, 75, 75, 82, 82, 94, 94, 98, 98, 102, 102, 111, 111, 120, 120, 122, 122, 131, 131, 151, 151, 203, 203, 206, 206, 285, 285, 291, 291, 296, 296, 301, 301], "q = (1/2, 1/2, 0)": [67, 67, 67, 67, 79, 79, 79, 79, 95, 95, 95, 95, 107, 107, 107, 107, 130, 130, 130, 130, 137, 137, 137, 137, 205, 205, 205, 205, 288, 288, 288, 288, 298, 298, 298, 298], "q = (1/2, 1/2, 1/2)": [70, 70, 70, 70, 76, 76, 76, 76, 95, 95, 95, 95, 108, 108, 108, 108, 125, 125, 125, 125, 133, 133, 133, 133, 207, 207, 207, 207, 288, 288, 288, 288, 295, 295, 295, 295]}, "dispersion_cm-1": {"(ζ, 0, 0)": {"ζ = 0": [0, 0, 0, 61, 72, 73, 75, 79, 85, 89, 95, 97, 105, 108, 117, 121, 123, 124, 127, 128, 129, 132, 147, 153, 206, 208, 211, 225, 275, 277, 284, 285, 287, 292, 292, 303], "ζ = 1/4*": [26, 27, 46, 60, 67, 73, 73, 81, 85, 85, 96, 98, 101, 118, 119, 122, 124, 126, 127, 128, 129, 133, 142, 155, 200, 207, 218, 225, 275, 277, 285, 287, 287, 292, 294, 302], "ζ = 1/2": [48, 48, 50, 50, 72, 72, 74, 74, 83, 83, 99, 99, 110, 110, 125, 125, 128, 128, 130, 130, 131, 131, 143, 143, 203, 203, 223, 223, 276, 276, 286, 286, 290, 290, 298, 298]}, "(0, ζ, 0)": {"ζ = 0": [0, 0, 0, 61, 72, 73, 75, 79, 85, 89, 95, 97, 105, 108, 117, 121, 123, 124, 127, 128, 129, 132, 147, 153, 206, 208, 211, 225, 275, 277, 284, 285, 287, 292, 292, 303], "ζ = 1/4*": [43, 53, 62, 72, 74, 76, 80, 80, 87, 90, 93, 95, 107, 108, 111, 113, 113, 121, 124, 126, 127, 135, 145, 156, 202, 204, 212, 217, 279, 282, 288, 289, 290, 290, 302, 302], "ζ = 1/2": [63, 63, 67, 67, 75, 75, 82, 82, 94, 94, 98, 98, 102, 102, 111, 111, 120, 120, 122, 122, 131, 131, 151, 151, 203, 203, 206, 206, 285, 285, 291, 291, 296, 296, 301, 301]}, "(0, 0, ζ)": {"ζ = 0": [0, 0, 0, 61, 72, 73, 75, 79, 85, 89, 95, 97, 105, 108, 117, 121, 123, 124, 127, 128, 129, 132, 147, 153, 206, 208, 211, 225, 275, 277, 284, 285, 287, 292, 292, 303], "ζ = 1/4*": [25, 30, 44, 61, 73, 73, 77, 79, 84, 87, 94, 95, 103, 108, 110, 116, 119, 121, 130, 132, 134, 135, 147, 149, 207, 207, 214, 223, 276, 280, 283, 285, 289, 290, 291, 301], "ζ = 1/2": [47, 47, 57, 57, 79, 79, 81, 81, 82, 82, 88, 88, 102, 102, 113, 113, 117, 117, 133, 133, 135, 135, 148, 148, 207, 207, 220, 220, 280, 280, 286, 286, 288, 288, 295, 295]}}, "density_of_states": {"bin_width_cm-1": 20, "percent_of_modes": [0, 1, 4, 15, 14, 13, 15, 5, 0, 1, 9, 1, 0, 2, 19, 2]}, "mean_frequency_cm-1": 154, "mean_frequency_by_element_cm-1": {"Y": 129, "Au": 86, "Al": 248}, "debye_temperature_of_the_mean_frequency_K": 296, "widest_gap_cm-1": 50, "branch_groups": [{"branches": 24, "range_cm-1": [0, 156], "kinetic_energy_percent": {"Au": 49, "Y": 46}}, {"branches": 4, "range_cm-1": [195, 225], "kinetic_energy_percent": {"Al": 85, "Y": 14}}, {"branches": 8, "range_cm-1": [275, 304], "kinetic_energy_percent": {"Al": 93}}], "zero_point_energy_meV_per_atom": 28.7, "vibrational_free_energy_meV_per_atom": {"50 K": 28, "100 K": 23, "200 K": 1, "298 K": -32, "600 K": -176, "1000 K": -426}, "vibrational_entropy_J_per_K_mol_atoms": {"50 K": 4.7, "100 K": 13.8, "200 K": 27.5, "298 K": 36.6, "600 K": 53.5, "1000 K": 66.2}, "isochoric_heat_capacity_J_per_K_mol_atoms": {"50 K": 9.2, "100 K": 16.8, "200 K": 22.1, "298 K": 23.6, "600 K": 24.6, "1000 K": 24.8}, "isochoric_specific_heat_at_298_K_J_per_g_K": 0.226, "mean_on_site_force_constant_N_per_m": {"Y": 97, "Au": 99, "Al": 104}, "rms_displacement_along_one_axis_at_298_K_Å": {"Y": 0.084, "Au": 0.082, "Al": 0.09}, "rms_displacement_along_one_axis_at_0_K_Å": {"Y": 0.04, "Au": 0.033, "Al": 0.054}, "rms_displacement_by_axis_at_298_K_Å": {"Y": {"a": 0.079, "b": 0.087, "c": 0.085}, "Au": {"a": 0.089, "b": 0.076, "c": 0.082}, "Al": {"a": 0.103, "b": 0.082, "c": 0.082}}}, "ground_state": {"method": "r²SCAN", "program": "dft", "energy_above_hull_meV_per_atom": 0, "magnetic_order": "none"}, "notes_on_the_results": {"notes": ["The zone's boundary is listed only where a wave doubles the cell. The softest mode there has 78% of its kinetic energy on Au and 16% on Y, and moves the atoms mostly along a. Au moves furthest.", "The remaining notes are on the crystal's structure and ground state.", "Learned potentials relaxed some other structures of this formula and put them higher, and DFT didn't calculate them, so one may still be lower."]}, "run_times": {"this_property": ["r²SCAN single point, 69 runs: from 15 s (12 atoms, 432 k-points) to 3.3 min (48 atoms, 108 k-points) on 16 vCPUs, summing to 1.7 h.", "phonopy, phonon spectrum and thermal properties from given force constants (12 atoms): 2 s on 4 vCPUs (AMD EPYC).", "phonopy, phonon density of states from given force constants (12 atoms): 2 s on 4 vCPUs (AMD EPYC).", "phonopy, phonon dispersion from given force constants (12 atoms): 2 s on 4 vCPUs (AMD EPYC).", "Together these used 28 vCPU-hours."]}}